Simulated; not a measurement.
{"formula": "ZnIn2GeN4", "space_group": "I-42m", "property": "refractive index and optical absorption", "method": {"name": "r²SCAN by independent particles, moved to HSE06's gap, without excitons, local fields, phonons or spin–orbit coupling", "program": "dft", "known_error": "In our tests on 54 crystals with direct gaps over 1.2 eV, it missed the refractive index measured below the gap by 3% on average, while Abbe numbers were about a quarter too high, and absorption near the edge was often only half the measured."}, "notes": ["The onsets share the error of HSE06's gap. In our tests on 150 semiconductors to which it gave 1 to 4 eV, HSE06 missed the measured gap by 0.3 eV on average, and was up to about 1 eV too narrow in ionic ones."], "structure": {"cell": {"a": 4.774, "c": 9.396}, "sites": [["Zn", "2a", 0, 0, 0], ["In", "4d", 0, 0.5, 0.25], ["Ge", "2b", 0, 0, 0.5], ["N", "8i", 0.2318, 0.2318, 0.3896]], "relaxed_in": "r²SCAN", "starting_structure": "a calculated one from the Alexandria database"}, "values": {"refractive_index_at_long_wavelengths": 2.47, "electronic_permittivity": 6.1, "refractive_index_at_589_nm": 2.63, "refractive_index_at_589_nm_by_polarisation": {"across c": 2.6, "along c": 2.68}, "birefringence_at_long_wavelengths": 0.006, "birefringence_at_589_nm": 0.081, "abbe_number": null, "onset_of_direct_absorption_at_1_per_μm_eV": 1.56, "onset_above_band_gap_eV": 0.02, "onset_of_direct_absorption_at_10_per_μm_eV": 2.64, "direct_absorption_at_589_nm_per_μm": 6.9, "efficiency_of_an_ideal_solar_cell_0.5_μm_thick_by_direct_absorption_percent": 30.3}, "ground_state": {"method": "r²SCAN", "program": "dft", "energy_above_hull_meV_per_atom": 47, "magnetic_order": "none"}, "notes_on_the_results": {"notes": ["Every transition is moved up by 0.76 eV, which makes the least direct gap 1.54 eV, as in HSE06. That is also its band gap.", "The transition across r²SCAN's least direct gap, at Γ, is allowed: its Kane energy 2|p|²/m is 5.58 eV, as a mean over polarisations (8.4 across c and 0.00 along c). That is summed over the 2 transitions within about 0.03 eV of the lowest. Another strong transition lies only 0.14 eV higher, and isn't counted.", "Some polarisation reaches 1 per μm at 1.55 eV, and at 1.67 eV all of them do, a spread of 0.13 eV. By axis, it is first reached at 1.55 eV across c and 1.67 eV along c.", "Up to 9 eV, the mean ε₂, smoothed, has peaks of 5.5 at 5.9 eV and 6.0 at 6.8 eV.", "Light of 589 nm lies above the direct gap, so the index there is the real part of a complex one, which we haven't tested and which can change fast with the wavelength. The mean index doesn't rise from 656 nm to 486, where it is 2.68 and 2.56, so it has no Abbe number.", "Sunlight (AM1.5G) offers 27.8 mA/cm² above the band gap of 1.54 eV, of which a film 500 nm thick on a mirror, with no reflection at its front, absorbs 26.6. With only the radiative loss of a perfect absorber with that gap, a film's efficiency would be 30.3%.", "The remaining notes are on the crystal's structure and ground state.", "At its size, the gap in r²SCAN is typically 20 to 40% too narrow, by our tests, and can be under half the real one."]}, "run_times": {"this_property": ["HSE06 single point with band energies (8 atoms, 147 k-points, bands at 4 k-points): 28 s on 16 vCPUs (AMD EPYC).", "r²SCAN single point with independent-particle optics, 2 runs (8 atoms, 288 k-points): 14 s (1 k-point for the optics, 11 empty bands) and 2.5 min (24 empty bands) on 4 vCPUs (AMD EPYC).", "Together these used 18 vCPU-minutes."]}}